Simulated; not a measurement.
{"formula": "Pd6PtAg5", "space_group": "Immm", "property": "relaxed structure and formation energy", "method": {"name": "r²SCAN", "program": "dft", "known_error": "On alloys and other crystals with few anions or none in our tests, it missed measured formation enthalpies by 0.05 eV per atom and volumes by 1.5% on average. Its competing phases and elements may have used any of our builds. Put on one zero, their energies agreed within 0.13 meV per atom in nine of ten, but about one magnetic run in fifty ended in another state."}, "notes": ["A learned potential took the relaxation's first steps, and DFT finished it. No distortion of lower symmetry was looked for, except any that an order of spins or orbitals brings, so the crystal may be unstable against one.", "The values with spin–orbit coupling rest on a further run, with no atom moved. All the others leave it out.", "The hull is built from a list of measured and predicted phases of these elements, in the same method. Most of those were relaxed by a learned potential and then loosely by DFT, which in a few left the potential's cell as it was.", "In our tests the cohesive energies of 22 transition metals missed by 0.4 eV per atom on average, and a compound carries its elements' errors in proportion.", "The states at the Fermi level are averaged over about 0.1 eV.", "A label such as Pd1 counts that element's sites, in the structure's order.", "The formation energy is relative to fcc Pd (ferromagnetic in r²SCAN, unlike the real metal; the moments lower that metal by about 10 meV per Pd atom), fcc Pt and fcc Ag.", "Our list of phases has no other structure of this formula, so none was compared."], "values": {"formation_energy_eV_per_atom": -0.045, "energy_above_hull_meV_per_atom": 28, "cohesive_energy_eV_per_atom": 3.76, "band_gap_eV": 0.0, "states_at_fermi_level_per_eV_per_atom": 0.69, "unenhanced_sommerfeld_coefficient_mJ_per_K2_per_mol_of_atoms": 1.62, "density_g_per_cm3": 12.0, "volume_Å3_per_atom": 15.83, "magnetic_order": "none", "formation_energy_with_spin_orbit_eV_per_atom": -0.045, "band_gap_with_spin_orbit_eV": 0.0, "states_at_fermi_level_with_spin_orbit_per_eV_per_atom": 0.68, "dimensions_of_bonding": 3, "is_polar": false, "nearest_neighbours_Å": {"Pd–Pt": 2.77, "Ag–Ag": 2.8, "Pd–Ag": 2.8}, "neighbours": {"Pd1": "2 Pt at 2.77 Å, 6 Ag (2 at 2.80, 2 at 2.85 and 2 at 2.86 Å) and 4 Pd at 2.81 Å [cuboctahedron]", "Pd2": "7 Ag (2 at 2.80, 4 at 2.83 and 1 at 2.84 Å), 1 Pt at 2.80 Å and 4 Pd (2 at 2.81 and 2 at 2.83 Å) [cuboctahedron]", "Pt": "8 Pd (4 at 2.77 and 4 at 2.80 Å) and 4 Ag at 2.84 Å [cuboctahedron]", "Ag1": "4 Ag at 2.80 Å and 8 Pd (4 at 2.83 and 4 at 2.86 Å) [cuboctahedron]", "Ag2": "8 Pd (6 at 2.80 and 2 at 2.83 Å), 2 Ag at 2.82 Å and 2 Pt at 2.84 Å [cuboctahedron]", "Ag3": "4 Ag (2 at 2.80 and 2 at 2.82 Å) and 8 Pd (4 at 2.83, 2 at 2.84 and 2 at 2.85 Å) [cuboctahedron]"}, "shortest_distances_of_other_pairs_Å": {"Pt–Pt": 3.97}, "lowest_mixture_of_other_formulas": [{"formula": "PdAg", "space_group": "R-3m", "share_of_atoms": 0.667, "formation_energy_eV_per_atom": -0.076, "structure_is_from": "the Materials Project"}, {"formula": "Pd2PtAg", "space_group": "Cmmm", "share_of_atoms": 0.333, "formation_energy_eV_per_atom": -0.066, "structure_is_from": "OQMD"}], "energy_above_that_mixture_meV_per_atom": 28}, "structure": {"cell": {"a": 3.97, "b": 7.98, "c": 11.992}, "sites": [["Pd", "4g", 0, 0.2416, 0], ["Pd", "8l", 0, 0.2529, 0.3343], ["Pt", "2b", 0, 0.5, 0.5], ["Ag", "2c", 0.5, 0.5, 0], ["Ag", "4i", 0, 0, 0.1688], ["Ag", "4j", 0.5, 0, 0.3358]], "relaxed_in": "r²SCAN", "before_relaxation": {"source": "a calculated one from the Alexandria database", "space_group": "Immm", "cell": {"a": 4.004, "b": 8.057, "c": 12.163}, "sites": [["Pd", "4g", 0, 0.2414, 0], ["Pd", "8l", 0, 0.2531, 0.3346], ["Pt", "2b", 0, 0.5, 0.5], ["Ag", "2c", 0.5, 0.5, 0], ["Ag", "4i", 0, 0, 0.1685], ["Ag", "4j", 0.5, 0, 0.3357]]}}, "notes_on_the_results": {"notes": ["No lower state came from starting with parallel or opposed spins."]}, "run_times": {"relaxation_and_ground_state": ["The learned potential PET-MAD, first guess at the structure, which DFT may not use (12 atoms): 22 s on 4 vCPUs (AMD EPYC).", "r²SCAN single point, 7 runs (12 atoms): from 21 s (189 k-points, light settings) to 45 s (189 k-points, spin-polarised, light settings) on 4 vCPUs (Intel Xeon), summing to 4.2 min.", "r²SCAN single point, 4 runs: from 12 s (12 atoms, 540 k-points) to 38 s (24 atoms, 160 k-points, spin-polarised, light settings) on 16 vCPUs, summing to 99 s.", "r²SCAN relaxation, 2 runs (12 atoms): 11 s (540 k-points, 4 steps) and 15 s (189 k-points, 5 steps) on 16 vCPUs.", "r²SCAN single point with band energies (12 atoms, 288 k-points, bands at 193 k-points): 55 s on 16 vCPUs (Intel Xeon).", "r²SCAN single point with density of states (12 atoms, 128 k-points, 1,024-point k-mesh for the density of states): 14 s on 16 vCPUs (Intel Xeon).", "r²SCAN+SOC single point with density of states (12 atoms, 128 k-points, 1,024-point k-mesh for the density of states): 64 s on 16 vCPUs (Intel Xeon).", "Together these used 87 vCPU-minutes."]}}